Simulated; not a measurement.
{"formula": "Y3PtIn3Sn2", "space_group": "P-62m", "property": "electric field gradients and quadrupole couplings", "method": {"name": "r²SCAN", "program": "dft", "known_error": "These runs use's own PAW data, which differ from the ground state's."}, "notes": ["The gradients are for atoms at rest. Vzz is the tensor's principal value of largest size. A coupling is the size of eQVzz/h, for the isotope's tabulated quadrupole moment Q (Stone, IAEA, INDC(NDS)-0833, 2021).", "Spin–orbit coupling is left out, which can move the gradients at and beside Pt, In and Sn. In our tests it moved some heavy elements' by next to nothing, and Bi's in Bi₂Se₃ by over half.", "We haven't compared a gradient at Pt with measurement, so the known error doesn't cover it."], "caution": "Some of these results are doubtful; see the notes after them.", "values": {"sites": {"Y": {"Vzz_1e21_V_per_m2": 0.91, "asymmetry": 0.81}, "Pt": {"Vzz_1e21_V_per_m2": -1.88, "asymmetry": 0.0, "Vzz_axis": "along c"}, "In": {"Vzz_1e21_V_per_m2": -10.6, "asymmetry": 0.16, "isotope": "115In", "quadrupole_coupling_size_MHz": 197, "highest_NQR_line_MHz": 32.8}, "Sn": {"Vzz_1e21_V_per_m2": -17.2, "asymmetry": 0.0}}}, "structure": {"cell": {"a": 7.586, "c": 4.404}, "sites": [["Y", "3f", 0.392, 0, 0], ["Pt", "1a", 0, 0, 0], ["In", "3g", 0.7641, 0, 0.5], ["Sn", "2d", "1/3", "2/3", 0.5]], "relaxed_in": "r²SCAN", "starting_structure": "a calculated one from the Alexandria database"}, "ground_state": {"method": "r²SCAN", "program": "dft", "energy_above_hull_meV_per_atom": 24, "magnetic_order": "none"}, "notes_on_the_results": {"notes": ["By Löwdin's projections in the DFT code, Pt's d orbitals hold 9.01 electrons, and dxy + dx²−y² − (dxz + dyz)/2 − dz² is +0.04, with z along the axis of Vzz. These counts move charge from anions to cations, so they compare only between sites with like neighbours, and to about 0.03 electron. A positive imbalance makes Vzz more positive, but uneven p orbitals, which aren't counted, often outweigh it.", "The gradient at Pt is what is left of large parts that cancel.", "At Y, In and Sn, a coarser mesh of k-points may change the gradient by up to a quarter, or by 0.04 × 10²¹ V/m² where it is small.", "Where the asymmetry is near 1, Vzz's sign and axis say little."]}, "run_times": {"this_property": ["r²SCAN single point with electric field gradients (9 atoms, 2,299 k-points): 1.8 min on 4 vCPUs (Intel Xeon).", "r²SCAN single point with electric field gradients on a coarser k-mesh as a check (9 atoms, 1,215 k-points): 67 s on 4 vCPUs (Intel Xeon).", "r²SCAN single point (9 atoms, 539 k-points): 30 s on 4 vCPUs (AMD EPYC).", "Together these used 14 vCPU-minutes."]}}